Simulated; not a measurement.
{"formula": "Fe3Co", "space_group": "Pmma", "property": "magnetocrystalline anisotropy and orbital moments", "method": {"name": "r²SCAN with spin–orbit coupling, in the projected form, by second variation, summed by tetrahedra", "program": "dft", "known_error": "On 20 ferromagnetic metals in our tests, given their measured structures and orders, it had the measured easy direction for 16 and the anisotropy constant within a factor of two for 10, but another order can reverse its sign. r²SCAN has no unique form for spins that can tilt. On 60 random magnets with small cells, in the DFT code but with smearing, older PAW data and coarser k-meshes, the spin–orbit part in its multicollinear form, which we trust less, differed from the projected form's by a median of 21%, and had the other sign for 6. In the projected form, second variation came within 10% of self-consistent runs for 56 of the 58 of those that had both."}, "notes": ["The anisotropy field is 2K/M, the magnetic hardness is √(K/μ₀M²), and the bound on the energy product is for a coercivity as large as that field.", "The anisotropy is for 0 K, and includes the dipolar energy. We haven't tested the orbital moments against measurements.", "An element's sites are numbered as they come in the structure.", "The remaining notes are on the crystal's structure and ground state.", "r²SCAN puts the magnetic metals Cr, Fe and Co too low in energy beside many of their compounds, so one that has been made can seem unstable, most of all where that element is among its competing phases.", "r²SCAN can give a metal moments that are too large, or that the real one lacks, and can choose the wrong order."], "caution": "The crystal's structure or ground state is in some doubt; see the notes after the results.", "structure": {"cell": {"a": 2.831, "b": 4.022, "c": 8.059}, "sites": [["Fe", "2e", 0.25, 0, 0.1258], ["Fe", "2e", 0.25, 0, 0.6249], ["Fe", "2f", 0.25, 0.5, 0.3713], ["Co", "2f", 0.25, 0.5, 0.8773]], "relaxed_in": "r²SCAN", "starting_structure": "a calculated one from the Alexandria database"}, "values": {"anisotropy_constant_MJ_per_m3": 0.28, "anisotropy_energy_meV_per_magnetic_atom": 0.02, "easy_axis": "a", "hard_axis": "b", "direction_is_clear_of_the_k_point_error": true, "anisotropy_field_T": 0.28, "magnetic_hardness_parameter": 0.24, "bound_on_the_energy_product_kJ_per_m3": 493, "spin_magnetisation_T": 2.49, "orbital_moments_μB": {"spins along a": {"Fe1": 0.051, "Fe2": 0.049, "Fe3": 0.05, "Co": 0.072}, "spins along c": {"Fe1": 0.051, "Fe2": 0.049, "Fe3": 0.048, "Co": 0.069}}}, "measured": ["Measured on Fe3Co (phase not stated): saturation magnetisation 2.504 T (298 K)."], "ground_state": {"method": "r²SCAN", "program": "dft", "energy_above_hull_meV_per_atom": 27, "magnetic_order": "ferromagnetic"}, "notes_on_the_results": {"notes": ["Spin–orbit coupling is added to the collinear state by second variation. In r²SCAN the spin moments within atomic spheres are Fe1 2.87, Fe2 2.71, Fe3 2.83, Co 1.98 μB. The magnetic atoms are taken to be those of Fe1, Fe2, Fe3 and Co.", "The easiest direction is a. Spins along c cost 0.0199 meV per magnetic atom more, and along b, the hardest, 0.0263. The barrier between the first two is K = 0.278 MJ/m³, to within about 0.036 from the k-points and how they are summed.", "In meV per magnetic atom, the energy along c less that along a is made of +0.0178 from spin–orbit coupling in second variation with smearing, +0.0015 from removing the smearing and +0.0006 from the dipolar fields between the atoms (without a sample's shape). Half the change in each element's spin–orbit energy is Fe +0.0108, Co +0.0072. That splits what two elements cause together equally between them, and would add up to the first part if second order were exact.", "Orbital moments are means over a site's atoms, projected on orthogonalised (Löwdin) atomic orbitals, in second variation, and positive where parallel to the atom's spin.", "The dipolar part is summed over the spin density of the run without spin–orbit coupling. It leaves out each atom's field on itself, taking an atom to be all the points that lie nearest to it.", "In its projected form, r²SCAN sees the spin density only along the direction that is being tested, so a tilt of the spins away from that direction has no exchange field.", "The finest k-mesh has 4,680 points. The directions' energies are summed on it by tetrahedra, which have no smearing but converge more slowly with the k-mesh. The density, the spin and orbital moments and the elements' shares have a Gaussian smearing of 0.1 eV. The PAW data and the cutoff, of 561 eV, are the defaults of the DFT code.", "The remaining notes are on the crystal's structure and ground state.", "Another structure of this formula, one from the Materials Project in space group P4/mmm, lies 21 meV per atom below the crystal."]}, "run_times": {"this_property": ["r²SCAN single point (8 atoms, 585 k-points, spin-polarised): 28 s on 4 vCPUs (Intel Xeon).", "NumPy and SciPy, dipolar sum over the spin density: 3 s on 4 vCPUs (Intel Xeon).", "r²SCAN single point with force-theorem magnetic anisotropy, continued from the converged state (8 atoms, 585 k-points, 4,680-point k-mesh for the non-self-consistent bands, spin-polarised): 5.6 min on 4 vCPUs (Intel Xeon).", "Together these used 24 vCPU-minutes."]}}